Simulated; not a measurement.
{"formula": "Sc3TiCu4", "space_group": "P4/mmm", "property": "magnetic ground state among collinear orders", "method": {"name": "r²SCAN", "program": "dft", "known_error": "On metals with no moment on V to Ni or in an f shell in our tests, it told rightly whether a magnet has a net moment or is an antiferromagnet in 4 of 7, gave moments to 7 of 18 that have no magnetic order, and made weak magnets' moments several times too large. Its competing phases and elements may have used any of our builds. Put on one zero, their energies agreed within 0.13 meV per atom in nine of ten, but about one magnetic run in fifty ended in another state."}, "notes": ["The moments are spins alone, and a site's is that within a sphere whose radius is about 0.4 of its atom's shortest bond.", "A label such as Sc2 counts that element's sites, in the structure's order.", "r²SCAN can give a metal moments that are too large, or that the real one lacks, and can choose the wrong order."], "caution": "Some of these results are doubtful; see the notes after them.", "values": {"magnetic_order": "antiferromagnetic", "kind_of_order_is_decided_in_this_method": true, "net_moment_μB_per_formula_unit": 0.0, "site_moments_μB": {"Sc2": [0.03, -0.03], "Ti": [0.68, -0.68], "Cu2": [0.06, -0.06]}, "list_of_orders": [{"order": "the ground state's order (spins opposed in none of the Ti–Ti pairs at 3.20 Å, none at 4.52 Å and all at 12.73 Å)", "energy_meV_per_magnetic_atom": -11.0}, {"order": "parallel spins", "energy_meV_per_magnetic_atom": 0}, {"order": "spins opposed in half of the Ti–Ti pairs at 3.20 Å, all at 4.52 Å and all at 12.73 Å", "energy_meV_per_magnetic_atom": 37}, {"order": "spins opposed in half of the Ti–Ti pairs at 3.20 Å, all at 4.52 Å and none at 12.73 Å", "energy_meV_per_magnetic_atom": 46}, {"order": "spins opposed in all of the Ti–Ti pairs at 3.20 Å, none at 4.52 Å and all at 12.73 Å", "energy_meV_per_magnetic_atom": 67}]}, "structure": {"cell": {"a": 3.19, "c": 12.793}, "sites": [["Sc", "1a", 0, 0, 0], ["Sc", "2g", 0, 0, 0.2572], ["Ti", "1b", 0, 0, 0.5], ["Cu", "2h", 0.5, 0.5, 0.1273], ["Cu", "2h", 0.5, 0.5, 0.3896]], "relaxed_in": "r²SCAN", "starting_structure": "a calculated one from the Alexandria database"}, "ground_state": {"method": "r²SCAN", "program": "dft", "energy_above_hull_meV_per_atom": 29}, "notes_on_the_results": {"notes": ["By their coarse meshes of k-points, the list's energies can be several meV off.", "Spins are parallel out to 12.76 Å, and opposed in all of the Ti–Ti pairs at 12.79 Å and in none at 13.15 Å. The spins form alternating (001) layers, 12.8 Å apart.", "This is the lowest state found from eight collinear starts. The list's distances and energies, per Ti, are from rougher runs with fewer k-points, on the structure relaxed from parallel spins. With the two compared states relaxed and with the full k-points, this state lies 9.4 meV per Ti below parallel spins. The list leaves out further states, from +52 up."]}}